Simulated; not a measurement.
{"formula": "Hf2BBi", "space_group": "R-3m", "property": "Bader charges", "method": {"name": "r²SCAN, with Bader's analysis of the density", "program": "our DFT code", "known_error": "In our tests on over 100 crystals, our DFT code's and VASP's mean charges of an element differed by 0.01 e in the median, and by about 0.3 e at most, in perchlorates, where our DFT code's match a calculation with all the electrons."}, "notes": ["A Bader charge is not an oxidation state: in a salt it's usually smaller, and in an alloy it also counts how the atoms share the space.", "Our own script averages the atoms' charges, and gives any maximum of the density on a bond between two like atoms of a non-metal or metalloid to those atoms.", "Electrons between the atoms, as in an electride, count as an atom's unless the density has a maximum there.", "The values leave out spin–orbit coupling."], "caution": "The crystal's structure or ground state is in some doubt; see the notes after the results.", "values": {"mean_charges_e": {"Hf": 1.58, "B": -2.24, "Bi": -0.91}, "mean_basin_volumes_Å3": {"Hf": 14.7, "B": 17.2, "Bi": 31.1}}, "structure": {"cell": {"a": 3.532, "c": 21.553}, "sites": [["Hf", "6c", 0, 0, 0.2772], ["B", "3a", 0, 0, 0], ["Bi", "3b", 0, 0, 0.5]], "relaxed_in": "r²SCAN", "starting_structure": "a calculated one from the Alexandria database"}, "ground_state": {"method": "r²SCAN", "program": "our DFT code", "energy_above_hull_meV_per_atom": 47, "magnetic_order": "none"}, "notes_on_the_results": {"notes": ["The remaining notes are on the crystal's structure and ground state.", "The crystal lies 47 meV per atom above another structure of this formula, one from OQMD in space group P6_3/mmc."]}, "run_times": {"this_property": ["Our DFT code, r²SCAN single point with Bader charges (4 atoms, 2,700 k-points): 30 s on 4 vCPUs (Intel Xeon)."]}}